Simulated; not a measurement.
{"formula": "GeAsP", "space_group": "P2_1", "property": "one free layer's structure and bands, and the energy to peel it off the crystal", "method": {"name": "r²SCAN+rVV10, with HSE06 for the gap that is marked so", "program": "dft", "known_error": "In our tests its exfoliation energies lay within the wide scatter of measurements for three crystals and 35% under the one measurement for a fourth, the gaps of 11 monolayers were on average a fifth narrower than tunnelling spectra give on a substrate (which itself narrows them), and the ionisation energies of three dichalcogenides were within 0.15 eV of the usual values on a substrate, so that with the narrow gaps their affinities came out 0.4 to 0.6 eV too large, while wide-gap BN's ionisation energy was 1.5 eV too small. Those tests were all without HSE06."}, "notes": ["The layer's values leave out spin–orbit coupling.", "The layer was relaxed with about 14 Å of vacuum between its images, keeping its symmetry, and wasn't tested for distortions or unstable vibrations. Its cell is converged to about 0.3% by its stress, with any steps made between relaxations in fixed cells.", "The space group and the ground state are the bulk crystal's, as are the sizes of the errors in the later notes, though their warnings about the method hold for the layer too."], "caution": "Some of these results are doubtful; see the notes after them.", "values": {"exfoliation_energy_meV_per_Å2": 25.1, "exfoliation_energy_meV_per_atom": 109, "layer_band_gap_eV": 1.99, "layer_gap_is_direct": false, "layer_least_direct_gap_eV": 2.3, "layer_valence_top_at": "X", "layer_conduction_bottom_at": "a point 0.4 of the way from Γ to M", "layer_band_gap_hse06_eV": 2.49, "layer_ionisation_energy_eV": 5.76, "layer_electron_affinity_eV": 3.77, "layer_magnetic_order": "none", "layer_thickness_between_outermost_nuclei_Å": 3.08, "layer_strain_when_freed_percent": {"least": -1.3, "greatest": -1.2}, "layer_spacing_in_the_crystal_Å": 5.18, "shortest_contact_between_layers_Å": 3.47}, "structure": {"free_layer": {"layer_group_in_its_standard_setting": "p2_111", "cell": {"a": 5.04, "b": 5.038, "gamma": 90.0}, "columns": ["element", "x", "y", "height_Å"], "atoms": [["Ge", 0.7536, 0.0829, -0.001], ["Ge", 0.2464, 0.583, 0.001], ["As", 0.5906, 0.7417, -1.54], ["As", 0.4094, 0.2417, 1.54], ["P", 0.9178, 0.4148, -1.408], ["P", 0.0822, 0.9148, 1.408]], "relaxed_in": "r²SCAN+rVV10"}, "bulk_crystal": {"cell": {"a": 5.103, "b": 5.104, "c": 5.177, "beta": 89.97}, "sites": [["Ge", "2a", 0.2452, 0, 0.0001], ["As", "2a", 0.4068, 0.6559, 0.2918], ["P", "2a", 0.0837, 0.3329, 0.2686]], "relaxed_in": "r²SCAN+rVV10", "starting_structure": "a calculated one from the Alexandria database"}}, "ground_state": {"method": "r²SCAN+rVV10", "program": "dft", "energy_above_hull_meV_per_atom": 23, "magnetic_order": "none"}, "notes_on_the_results": {"notes": ["Where the edges lie is less sure than the gap, since other valleys may come close.", "In HSE06, by the DFT code, at the same positions and without spin–orbit coupling, the layer's gap is 2.49 eV, indirect by 0.33 eV. The crystal's gap in HSE06 is 1.45 eV.", "The shortest contact between the crystal's layers is As–As, which may be partly a chemical bond, unlike those in the van der Waals crystals of our tests.", "The remaining notes are on the crystal's structure and ground state.", "At its size, the gap in r²SCAN+rVV10 is typically 20 to 40% too narrow, by our tests, and can be under half the real one."]}, "run_times": {"this_property": ["r²SCAN+rVV10 single point, 9 runs (6 atoms): from 8 s to 14 s (both of those: 150 k-points) on 4 vCPUs (AMD EPYC), summing to 97 s.", "r²SCAN+rVV10 relaxation in a fixed cell, 4 runs (6 atoms, 25 k-points, cell with vacuum): from 14 s (5 steps) to 16 s (6 steps) on 4 vCPUs (AMD EPYC), summing to 60 s.", "r²SCAN+rVV10 single point with band energies, 5 runs (6 atoms, 25 k-points, cell with vacuum): from 10 s (bands at 11 k-points) to 26 s (bands at 49 k-points) on 4 vCPUs (AMD EPYC), summing to 93 s.", "r²SCAN+rVV10 single point with band energies (6 atoms, 25 k-points, bands at 68 k-points, cell with vacuum): 12 s on 16 vCPUs (AMD EPYC).", "HSE06 single point with band energies, 2 runs (6 atoms): 37 s (108 k-points, bands at 10 k-points) and 45 s (30 k-points, bands at 6 k-points) on 16 vCPUs (AMD EPYC).", "Together these used 42 vCPU-minutes."]}}